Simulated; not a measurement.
{"formula": "Na5GaPb2", "space_group": "P2_1/m", "property": "orbital make-up of the electronic states", "method": {"name": "r²SCAN, with Löwdin's projections of the states", "program": "our DFT code", "known_error": "In our tests on 61 crystals, our DFT code and VASP agreed within 0.05 eV on a centre and 1 point on a share nine times in ten, but another choice of orbitals often changes a share by 10 to 60% of itself, and typically moves a centre by 0.1 eV, or by 0.3 for an early metal's d and 0.7 for a metal's p."}, "notes": ["Our DFT code projects the states on free atoms' orbitals, made orthogonal by Löwdin's method, and our own script averages over energy, so counts and shares are approximate.", "A shell's centre is the mean energy of the middle 80% of its filled states, over all its element's atoms, and its marks are the means around their 10% and 90% points. Its count includes its share of the bonds, so a formally empty shell has one too.", "Energies are from the valence-band top, and states are counted down to −17 eV. A shell may have gaps between its marks, so its centre is a mean and needn't be a level. Weight in a distant band can pull a mark far out, and the centre too.", "The shares of the highest filled and the lowest empty state are means over any states that are degenerate with them. Those within 0.3 eV can differ, since a flatter band nearby can outweigh that state.", "These states are calculated without spin–orbit coupling, which would split Pb 6p, and could mix or swap the make-up of the band edges.", "The remaining notes are on the crystal's structure and ground state.", "Without spin–orbit coupling, the gap in r²SCAN of a compound of Pb, Bi or Po can be far wider than the real one, as it is in PbTe and Bi₂Te₃.", "With spin–orbit coupling a gap in r²SCAN is usually too narrow, so it needn't be nearer the real one than the gap without."], "caution": "Some of these results are doubtful; see the notes after them.", "structure": {"cell": {"a": 5.872, "b": 9.691, "c": 8.839, "beta": 97.66}, "sites": [["Na", "2e", 0.0816, 0.25, 0.4731], ["Na", "4f", 0.1833, 0.5767, 0.8946], ["Na", "4f", 0.4117, 0.5741, 0.3058], ["Ga", "2e", 0.3099, 0.25, 0.098], ["Pb", "2e", 0.0759, 0.25, 0.8274], ["Pb", "2e", 0.5611, 0.25, 0.3637]], "relaxed_in": "r²SCAN", "starting_structure": "a guess, made by putting other elements into another crystal's structure, and relaxing or resizing it with learned potentials"}, "values": {"filled_shells": {"Ga 4s": {"electrons_per_atom": 1.3, "centre_eV": -6.11, "lower_mark_eV": -9.1, "upper_mark_eV": -4.5}, "Ga 4p": {"electrons_per_atom": 2.2, "centre_eV": -2.43, "lower_mark_eV": -8.5, "upper_mark_eV": -0.9}, "Pb 6s": {"electrons_per_atom": 1.6, "centre_eV": -8.36, "lower_mark_eV": -9.1, "upper_mark_eV": -4.6}, "Pb 6p": {"electrons_per_atom": 3.5, "centre_eV": -1.34, "lower_mark_eV": -3.7, "upper_mark_eV": -0.4}}, "shares_within_0.3_eV_of_the_valence_band_top_percent": {"Pb 6p": 87, "Ga 4p": 4, "the rest": 9}, "shares_within_0.3_eV_of_the_conduction_band_bottom_percent": {"Pb 6p": 25, "Ga 4p": 22, "Pb 6s": 13, "the rest": 40}, "shares_of_the_highest_filled_state_percent": {"Pb 6p": 92, "Ga 4p": 2, "the rest": 6}, "shares_of_the_lowest_empty_state_percent": {"Pb 6s": 29, "Pb 6p": 12, "the rest": 59}}, "ground_state": {"method": "r²SCAN", "program": "our DFT code", "energy_above_hull_meV_per_atom": 36, "magnetic_order": "none"}, "notes_on_the_results": {"notes": ["The rest of the states lies in shells that aren't named, such as most elements' outer s, or in no orbital, as between the atoms. At the conduction-band bottom it is so large that the named shells are a poor description. Most metals' empty p shells aren't projected on, so their neighbours' counts and shares take in part of that weight."]}, "run_times": {"this_property": ["Our DFT code, r²SCAN single point with density of states (16 atoms, 60 k-points, 420-point k-mesh for the density of states): 57 s on 16 vCPUs (Intel Xeon)."]}}